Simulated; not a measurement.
{"formula": "CsRbSeO3", "space_group": "P-3m1", "property": "band gap", "method": {"name": "HSE06, without phonons or spin–orbit coupling, but for the values that name the coupling", "program": "dft", "known_error": "In our tests on crystals other than halides to which it gave 4 to 6 eV, HSE06 missed 14 measured band gaps by 0.4 eV on average, nearly always too narrow, and 28 edges of absorption by as much, either way."}, "notes": ["HSE06's band edges were sought on its k-mesh, at points where the ground state's bands lie at or near their edges, and where its own levels pointed to a narrower gap. So a place that symmetry doesn't fix is usually taken from those bands, and is only rough.", "Coordinates of k are in the reciprocal axes of the conventional cell."], "structure": {"cell": {"a": 6.433, "c": 7.61}, "sites": [["Cs", "2d", "1/3", "2/3", 0.156], ["Rb", "1a", 0, 0, 0], ["Rb", "1b", 0, 0, 0.5], ["Se", "2d", "1/3", "2/3", 0.6721], ["O", "6i", 0.1952, 0.8048, 0.7662]], "relaxed_in": "r²SCAN", "starting_structure": "a calculated one from the Open Quantum Materials Database"}, "values": {"band_gap_eV": 5.56, "gap_type": "indirect", "valence_top_at": "L", "conduction_bottom_at": "K", "least_direct_gap_eV": 5.75, "least_direct_gap_at": "near k = (0.32, 0, 0.41)", "band_gap_with_spin_orbit_eV": 5.56}, "ground_state": {"method": "r²SCAN", "program": "dft", "energy_above_hull_meV_per_atom": 0, "band_gap_eV": 4.64, "magnetic_order": "none"}, "notes_on_the_results": {"notes": ["Spin–orbit coupling doesn't change the gap in r²SCAN on this structure, and so is taken not to change HSE06's.", "The remaining notes are on the crystal's structure and ground state.", "The crystal's relaxation began in space group P321 with 12 atoms in the primitive cell, and ended within 0.03 Å of the higher symmetry of space group P-3m1."]}, "run_times": {"this_property": ["HSE06 single point with band energies (12 atoms, 18 k-points, bands at 5 k-points): 12 s on 16 vCPUs (AMD EPYC).", "r²SCAN+SOC single point with band energies (12 atoms, 36 k-points, with a search for the band edges over many further k-points): 8 s on 16 vCPUs (AMD EPYC).", "Together these used 5.3 vCPU-minutes.", "Of these, the runs added for a study of the band edges with spin–orbit coupling (methods run: r²SCAN+SOC) used 2.1 vCPU-minutes.", "A calculation may also rest on runs that weren't added for it."]}}